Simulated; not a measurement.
{"formula": "Tl3Mn2I8", "space_group": "C2/m", "property": "magnetic ground state among collinear orders", "method": {"name": "r²SCAN+U+rVV10 (U = 1.7 eV on Mn)", "program": "dft", "known_error": "On oxides and halides with a U in our tests, it told rightly whether a magnet has a net moment or is an antiferromagnet in 158 of 184, missed measured ordered moments by 0.3 μB on average, and gave an order to 10 of 11 that really have none. Its competing phases and elements may have used any of our builds. Put on one zero, their energies agreed within 0.13 meV per atom in nine of ten, but about one magnetic run in fifty ended in another state."}, "notes": ["The moments are spins alone, and a site's is that within a sphere whose radius is about 0.4 of its atom's shortest bond.", "A label such as Tl2 counts that element's sites, in the structure's order.", "The values with spin–orbit coupling rest on a further run, with no atom moved and the spins started along c. All the others leave it out.", "The polarisation is averaged over about 0.1 eV.", "Moments that are too large can reverse the polarisation's sign, as they do in iron."], "caution": "Some of these results are doubtful; see the notes after them.", "structure": {"cell": {"a": 15.444, "b": 9.844, "c": 7.546, "beta": 109.59}, "sites": [["Tl", "2a", 0, 0, 0], ["Tl", "4h", 0, 0.28, 0.5], ["Mn", "4i", 0.3138, 0, 0.8793], ["I", "4i", 0.1272, 0, 0.7002], ["I", "4i", 0.3424, 0, 0.2532], ["I", "8j", 0.1331, 0.2663, 0.2366]], "relaxed_in": "r²SCAN+U+rVV10 (U = 1.7 eV on Mn)", "starting_structure": "a calculated one from the Alexandria database"}, "values": {"magnetic_order": "ferromagnetic", "kind_of_order_is_decided_in_this_method": true, "net_moment_μB_per_formula_unit": 9.17, "magnetisation_T": 0.2, "site_moments_μB": {"Tl2": -0.06, "Mn": 4.47, "I2": -0.04}, "spin_polarisation_at_fermi_level_percent": 54, "with_spin_orbit": {"sizes_of_spin_moments_μB": {"Mn": 4.47}, "net_spin_moment_μB_per_formula_unit": 9.14}, "without_it_on_the_same_k_points": {"sizes_of_spin_moments_μB": {"Mn": 4.47}, "net_spin_moment_μB_per_formula_unit": 9.14}, "list_of_orders": [{"order": "parallel spins", "energy_meV_per_magnetic_atom": 0}, {"order": "spins opposed in all of the Mn–Mn pairs at 5.42 Å, all at 5.82 Å and none at 7.30 Å", "energy_meV_per_magnetic_atom": 16.4}, {"order": "spins opposed in none of the Mn–Mn pairs at 5.42 Å, all at 5.82 Å and all at 7.30 Å", "energy_meV_per_magnetic_atom": 22}, {"order": "spins opposed in all of the Mn–Mn pairs at 5.42 Å, half at 5.82 Å and half at 7.30 Å", "energy_meV_per_magnetic_atom": 24}]}, "ground_state": {"method": "r²SCAN+U+rVV10", "program": "dft", "energy_above_hull_meV_per_atom": 101}, "notes_on_the_results": {"notes": ["By their coarse meshes of k-points, the list's energies can be several meV off.", "This is the lowest state found from 15 collinear starts. The list's distances and energies, per Mn, are from rougher runs with fewer k-points, on the structure relaxed from parallel spins. With the two compared states relaxed and with the full k-points, the best other state lies 15.5 meV per Mn higher. The list leaves out further states, from +31 up.", "The electrons with a U may settle in several states, and this is the lowest that a search found in this cell.", "It isn't a half-metal: the minority spin has a gap of 2.84 eV, but the Fermi level lies 0.15 eV below it.", "The crystal comes out as a metal with its U, which suits insulators: a U favours moments, and an order of charges or orbitals that would open a gap can be missed."]}}